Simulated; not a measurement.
{"formula": "SiP2O7", "space_group": "Pa-3", "property": "relaxed structure and ground state", "method": {"name": "optB86b-vdW", "program": "VASP 6.6.1", "in_general": "The crystal is relaxed with density functional theory in VASP, a plane-wave PAW code, using optB86b-vdW, a nonlocal van der Waals functional, with spin. DFT starts from a learned potential's guess (PET-MAD or PET-OMat) where that lies near the starting structure, and from the starting structure too where the guess goes far. A few collinear magnetic orders are tried wherever a moment survives, and the relaxation keeps the starting symmetry unless such an order lowers it. All this is at 0 K, for perfectly ordered crystals, without zero-point energy, spin–orbit coupling or a Hubbard U. VASP gives the energies, forces and stresses, and our own optimiser moves the atoms and the cell, with the stress corrected for the finite cutoff.", "caveats": ["This is the small average cell, with straight P–O–P links. The real cubic crystal has a cell 27 times as large, in which most are bent."]}, "structure": {"cell": {"a": 7.681}, "sites": [["Si", "4a", 0, 0, 0], ["P", "8c", 0.3795, 0.3795, 0.3795], ["O", "4b", 0.5, 0.5, 0.5], ["O", "24d", 0.0613, 0.6922, 0.392]], "relaxed_in": "optB86b-vdW", "starting_structure": "a calculated one from the Materials Project", "before_relaxation": {"space_group": "Pa-3", "cell": {"a": 7.734}, "sites": [["Si", "4a", 0, 0, 0], ["P", "8c", 0.381, 0.381, 0.381], ["O", "4b", 0.5, 0.5, 0.5], ["O", "24d", 0.0609, 0.6952, 0.3988]]}}, "values": {"volume_Å3_per_atom": 11.33, "density_g_per_cm3": 2.96, "formation_energy_eV_per_atom": -2.353, "band_gap_eV": 5.66, "least_direct_gap_eV": 5.66, "magnetic_order": "none"}, "notes_on_the_results": {"notes": ["Relaxed SiP₂O₇: space group Pa-3, 40 atoms in the primitive cell, 11.33 Å³ per atom, 2.96 g/cm³", "Neighbours: Si has 6 O at 1.76 Å [SiO₆ octahedron]. P has 4 O (3 at 1.51 and 1 at 1.60 Å). O1 has 2 P at 1.60 Å (180° apart). O2 has 1 P at 1.51 Å and 1 Si at 1.76 Å (P–O–Si 155°).", "Formation energy: −2.353 eV per atom, from Si (space group Fd-3m), black P (space group Cmce; measured enthalpies start from red P or else from white P, which lies higher) and O₂ molecules.", "Magnetism: no moments survive from a start with parallel spins.", "Band gap (optB86b-vdW): 5.66 eV, direct, at Γ."]}, "run_times": {"this_calculation": ["The learned potential PET-MAD, first guess at the structure, which DFT may not use (40 atoms): 16 s on 4 vCPUs (AMD EPYC).", "VASP, optB86b-vdW single point, 2 runs (40 atoms): 80 s (3×3×3 k-mesh, spin-polarised, light settings) and 1.9 min (54 k-points) on 32 vCPUs.", "The learned potential PET-OMat, finite-difference Hessian to precondition DFT's relaxation (40 atoms): 12 s on 4 vCPUs (AMD EPYC).", "VASP, optB86b-vdW relaxation (40 atoms, 3×3×3 k-mesh, 3 steps): 2.7 min on 32 vCPUs (AMD EPYC).", "VASP, optB86b-vdW single point with band energies (40 atoms, 3×3×3 k-mesh, bands at 17 k-points): 2.4 min on 32 vCPUs (AMD EPYC).", "Together these used 4.4 vCPU-hours."]}}